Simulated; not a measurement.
{"formula": "HfFe2Si2", "space_group": "I4/mmm", "property": "Bader charges", "method": {"name": "r²SCAN, with Bader's analysis of the density", "program": "our DFT code", "known_error": "In our tests on over 100 crystals, our DFT code's and VASP's mean charges of an element differed by 0.01 e in the median, and by about 0.3 e at most, in perchlorates, where our DFT code's match a calculation with all the electrons."}, "notes": ["A Bader charge is not an oxidation state: in a salt it's usually smaller, and in an alloy it also counts how the atoms share the space.", "Our own script averages the atoms' charges, and gives any maximum of the density on a bond between two like atoms of a non-metal or metalloid to those atoms.", "Electrons between the atoms, as in an electride, count as an atom's unless the density has a maximum there.", "The values leave out spin–orbit coupling.", "The remaining notes are on the crystal's structure and ground state.", "r²SCAN puts the magnetic metals Cr, Fe and Co too low in energy beside many of their compounds, so one that has been made can seem unstable, most of all where that element is among its competing phases.", "r²SCAN can give a metal moments that are too large, or that the real one lacks, and can choose the wrong order."], "caution": "The crystal's structure or ground state is in some doubt; see the notes after the results.", "values": {"mean_charges_e": {"Hf": 1.63, "Fe": 0.04, "Si": -0.86}, "mean_basin_volumes_Å3": {"Hf": 13.7, "Fe": 12.1, "Si": 16.1}}, "structure": {"cell": {"a": 3.646, "c": 10.54}, "sites": [["Hf", "2a", 0, 0, 0], ["Fe", "4d", 0, 0.5, 0.25], ["Si", "4e", 0, 0, 0.3919]], "relaxed_in": "r²SCAN", "starting_structure": "a calculated one from the Open Quantum Materials Database"}, "ground_state": {"method": "r²SCAN", "program": "our DFT code", "energy_above_hull_meV_per_atom": 40, "magnetic_order": "antiferromagnetic"}, "notes_on_the_results": {"notes": ["The remaining notes are on the crystal's structure and ground state.", "The crystal's relaxation moved far from the starting structure.", "The crystal lies 40 meV per atom above another structure of this formula, one from the Materials Project in space group Pbcm."]}, "run_times": {"this_property": ["Our DFT code, r²SCAN single point with Bader charges (10 atoms, 600 k-points, spin-polarised): 1.9 min on 4 vCPUs (Intel Xeon)."]}}